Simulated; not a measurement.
{"material": "amorphous Si₀.₆Hf₀.₄O₁.₇₁N₀.₁₉ on 4H-SiC", "family": "amorphous insulators on GaN and silicon carbide", "design": {"channel": "4H-SiC", "host": "Si", "guest": "Hf", "share": 0.4, "nitrogen": 0.1}, "what": "one cell of amorphous Si₀.₆Hf₀.₄O₁.₇₁N₀.₁₉", "formula": "Hf15N8O64Si23", "method": "Quenched from the melt with the learned potential PET-MAD, which also gave the vibrations, and relaxed with its cell in r²SCAN (our DFT code). The gap with vibrations is from one snapshot, so its difference from the gap at rest is noisy. A gap is at Γ. It passes over one filled level for every 20 anions, and up to as many empty ones that are spread over fewer than ten atoms. The optical permittivity is from r²SCAN in VASP.", "check_against_measurements": {"summary": "Barriers for holes were compared with 18 photoemission values from three groups, mostly of simple oxides on GaN. A change of insulator within one group's values was 0.63 eV off, against 1.03 eV for predicting no change, but among the metal oxides alone it was hardly better than predicting no change. Barriers for electrons failed the same check (1.6 eV off, no better than no change), and oxynitrides, the interface's own dipole and the other properties are unchecked.", "properties": {"barrier for holes": {"bar": "missed, with an error in a change of 0.63 eV, where 0.5 was allowed and predicting no change gives 1.03", "least_change_taken_as_resolved": "0.65 eV"}}, "failed": {"barrier for electrons": "an error in a change of 1.63 eV, against a bar of 0.50 and 1.60 for predicting no change"}}, "known_limit": "Against 12 measured cases on GaN and SiC, ten of this method's conduction edges were within about 0.8 eV, as often high as low. MgO's was about 3 eV too low, and that of an oxide of Al and Ti 1.5 eV too high. So a change in the barrier for electrons between insulators was no better than predicting none.", "caveats": ["By our own rule, a cell is partly crystallised if its cations' strongest Bragg peak is over half a perfect crystal's. Glassy ones have 0.15 to 0.4 of it, and some lie between.", "The hybrid's gaps of these glasses can miss those of real films by about 2 eV either way. Silica's is 9.9 eV against a measured 8.9 (Afanas'ev and Stesmans, 2000), and MgO's barriers on GaN are 2.3 eV for holes and 0.1 for electrons, against a measured 1.2 and 2.8 (Supardan and colleagues, 2019)."], "quench_ps": 13.8, "partly_crystallised": false, "density_g_cm3": 4.552, "optical_permittivity_zz": 2.877, "gap_ev": {"r2scan": 4.582, "hse06": 5.63, "dielectric_dependent_pbe0": 7.305, "dielectric_dependent_pbe0_with_vibrations": 7.36}, "cations": {"Hf": {"anions_around": 5.667, "median_bond_angstrom": 2.073}, "Si": {"anions_around": 4.0, "median_bond_angstrom": 1.638}}, "largest_force_left_ev_angstrom": 0.024, "structure_from_learned_potential": {"lattice_angstrom": [[11.766, 0.0, 0.0], [0.0, 11.766, 0.0], [0.0, 0.0, 11.766]], "sites_fractional": [["Hf", 0.6264, 0.3787, 0.8933], ["O", 0.6442, 0.2604, 0.0395], ["O", 0.6992, 0.2445, 0.267], ["Si", 0.1788, 0.5346, 0.1437], ["O", 0.6387, 0.0102, 0.9901], ["Si", 0.0376, 0.8243, 0.4108], ["O", 0.7105, 0.0951, 0.7448], ["O", 0.2162, 0.5923, 0.8462], ["O", 0.0037, 0.9572, 0.4269], ["O", 0.024, 0.8426, 0.9489], ["O", 0.4109, 0.6474, 0.0687], ["O", 0.7066, 0.8584, 0.396], ["O", 0.8161, 0.904, 0.776], ["Si", 0.2331, 0.9, 0.6356], ["O", 0.3523, 0.0354, 0.2989], ["Si", 0.3932, 0.8393, 0.8519], ["O", 0.042, 0.1431, 0.1012], ["Si", 0.4914, 0.4576, 0.5485], ["O", 0.184, 0.2534, 0.9365], ["O", 0.68, 0.2127, 0.4994], ["Si", 0.6069, 0.9148, 0.3203], ["O", 0.8531, 0.5339, 0.0731], ["O", 0.9557, 0.7729, 0.3123], ["Si", 0.7576, 0.495, 0.4845], ["O", 0.3007, 0.3987, 0.7865], ["Si", 0.4838, 0.5299, 0.0636], ["N", 0.6313, 0.4879, 0.5559], ["Hf", 0.519, 0.1287, 0.9941], ["O", 0.4933, 0.8377, 0.3286], ["Si", 0.4064, 0.0239, 0.7577], ["O", 0.455, 0.7207, 0.8227], ["N", 0.3026, 0.9437, 0.511], ["O", 0.465, 0.4772, 0.9335], ["Si", 0.3034, 0.7377, 0.0755], ["Si", 0.1758, 0.2634, 0.4832], ["O", 0.0319, 0.498, 0.4258], ["Hf", 1.0, 0.4487, 0.5942], ["Hf", 0.9907, 0.0245, 0.9955], ["O", 0.276, 0.2034, 0.569], ["O", 0.4498, 0.4465, 0.1637], ["O", 0.1528, 0.1309, 0.4301], ["O", 0.2538, 0.283, 0.1958], ["Hf", 0.3709, 0.3706, 0.2962], ["N", 0.1553, 0.7948, 0.6924], ["O", 0.0756, 0.4495, 0.2063], ["Si", 0.8349, 0.04, 0.7576], ["Hf", 0.9777, 0.1015, 0.4998], ["O", 0.8406, 0.9143, 0.0309], ["O", 0.4414, 0.4618, 0.424], ["O", 0.423, 0.5341, 0.6432], ["Hf", 0.6216, 0.1988, 0.6533], ["Hf", 0.3902, 0.5649, 0.8015], ["O", 0.4663, 0.9667, 0.8717], ["Hf", 0.122, 0.2912, 0.1042], ["O", 0.7914, 0.1024, 0.1213], ["N", 0.291, 0.8075, 0.9481], ["Hf", 0.1507, 0.4235, 0.8707], ["O", 0.8721, 0.1759, 0.3976], ["N", 0.5135, 0.2471, 0.8423], ["O", 0.5097, 0.1239, 0.1588], ["O", 0.3077, 0.8189, 0.1808], ["Si", 0.7425, 0.2317, 0.1372], ["Si", 0.8782, 0.4088, 0.0196], ["O", 0.7936, 0.3896, 0.9163], ["O", 0.1816, 0.6608, 0.086], ["O", 0.1695, 0.8051, 0.3833], ["O", 0.974, 0.7119, 0.773], ["O", 0.8515, 0.3146, 0.1182], ["Si", 0.2408, 0.1254, 0.925], ["Hf", 0.1459, 0.7549, 0.8634], ["N", 0.8332, 0.4899, 0.6138], ["O", 0.1538, 0.0223, 0.6303], ["O", 0.732, 0.6889, 0.1746], ["O", 0.6248, 0.5354, 0.0509], ["O", 0.6379, 0.5213, 0.7892], ["Si", 0.0431, 0.7148, 0.6468], ["O", 0.4723, 0.0991, 0.6655], ["Hf", 0.7944, 0.7393, 0.3193], ["Hf", 0.3841, 0.267, 0.7293], ["O", 0.7564, 0.6912, 0.9496], ["Hf", 0.8676, 0.7968, 0.8873], ["N", 0.2172, 0.3677, 0.4026], ["Si", 0.2376, 0.0688, 0.5262], ["O", 0.0843, 0.5873, 0.6278], ["O", 0.2151, 0.4506, 0.0428], ["O", 0.6727, 0.9184, 0.1939], ["O", 0.0121, 0.396, 0.9881], ["Si", 0.7409, 0.6144, 0.0623], ["O", 0.3471, 0.1136, 0.0063], ["O", 0.0518, 0.278, 0.5431], ["Si", 0.132, 0.4657, 0.3427], ["O", 0.9021, 0.0684, 0.6413], ["O", 0.1453, 0.0297, 0.9241], ["O", 0.0504, 0.3957, 0.7473], ["N", 0.3419, 0.9013, 0.7294], ["Si", 0.7576, 0.252, 0.3923], ["O", 0.3049, 0.12, 0.7949], ["O", 0.7898, 0.3857, 0.4073], ["Hf", 0.3274, 0.8765, 0.3388], ["O", 0.9068, 0.0859, 0.8677], ["O", 0.4842, 0.3252, 0.6061], ["Si", 0.73, 0.9819, 0.0859], ["O", 0.7761, 0.6065, 0.4112], ["O", 0.4471, 0.2328, 0.3459], ["O", 0.2367, 0.5417, 0.2724], ["Si", 0.4679, 0.1107, 0.2884], ["O", 0.9899, 0.7668, 0.5321], ["O", 0.5713, 0.0433, 0.3545], ["Si", 0.7046, 0.4675, 0.6812], ["O", 0.6972, 0.3334, 0.7263]]}, "structure_after_r2scan": {"lattice_angstrom": [[11.646, 0.12, 0.285], [0.12, 11.996, 0.231], [0.285, 0.231, 11.657]], "sites_fractional": [["Hf", 0.6232, 0.3675, 0.8893], ["O", 0.6475, 0.253, 0.0307], ["O", 0.6945, 0.2503, 0.264], ["Si", 0.1758, 0.529, 0.136], ["O", 0.6335, 0.9954, 0.0106], ["Si", 0.026, 0.8409, 0.4221], ["O", 0.7104, 0.1023, 0.7651], ["O", 0.2257, 0.5911, 0.8417], ["O", 0.9977, 0.9732, 0.4324], ["O", 0.03, 0.8433, 0.951], ["O", 0.4051, 0.6379, 0.0733], ["O", 0.684, 0.8464, 0.4214], ["O", 0.8263, 0.9139, 0.7806], ["Si", 0.2392, 0.9007, 0.6364], ["O", 0.343, 0.0295, 0.2776], ["Si", 0.4019, 0.8327, 0.8461], ["O", 0.0419, 0.1421, 0.1013], ["Si", 0.4894, 0.4529, 0.5373], ["O", 0.1965, 0.2496, 0.9366], ["O", 0.6887, 0.2182, 0.4989], ["Si", 0.5942, 0.9077, 0.3384], ["O", 0.8523, 0.5284, 0.0706], ["O", 0.9455, 0.7977, 0.3239], ["Si", 0.7625, 0.4975, 0.4704], ["O", 0.3232, 0.4029, 0.7906], ["Si", 0.4873, 0.5273, 0.0691], ["N", 0.6303, 0.4826, 0.5386], ["Hf", 0.5212, 0.1203, 0.9956], ["O", 0.4819, 0.8329, 0.3306], ["Si", 0.4151, 0.0176, 0.754], ["O", 0.4645, 0.716, 0.8139], ["N", 0.3017, 0.9516, 0.5052], ["O", 0.4791, 0.4732, 0.9411], ["Si", 0.2997, 0.731, 0.0755], ["Si", 0.1701, 0.2661, 0.4913], ["O", 0.0264, 0.5037, 0.4234], ["Hf", 0.001, 0.4576, 0.5942], ["Hf", 0.994, 0.0228, 0.003], ["O", 0.269, 0.2051, 0.5769], ["O", 0.4524, 0.4345, 0.1639], ["O", 0.1519, 0.138, 0.4378], ["O", 0.2447, 0.2813, 0.1964], ["Hf", 0.3651, 0.3591, 0.2946], ["N", 0.1637, 0.7917, 0.6901], ["O", 0.0698, 0.4488, 0.2043], ["Si", 0.8386, 0.0485, 0.7667], ["Hf", 0.9718, 0.1172, 0.4949], ["O", 0.8446, 0.9138, 0.0419], ["O", 0.4384, 0.4465, 0.415], ["O", 0.4221, 0.5381, 0.6254], ["Hf", 0.6269, 0.1977, 0.6574], ["Hf", 0.4206, 0.5595, 0.7898], ["O", 0.4765, 0.9544, 0.8649], ["Hf", 0.118, 0.2884, 0.1009], ["O", 0.7855, 0.0982, 0.1273], ["N", 0.2958, 0.8017, 0.9458], ["Hf", 0.1642, 0.4311, 0.8645], ["O", 0.8787, 0.1889, 0.3793], ["N", 0.5145, 0.2396, 0.841], ["O", 0.5124, 0.1345, 0.1617], ["O", 0.2972, 0.806, 0.1829], ["Si", 0.7402, 0.228, 0.1331], ["Si", 0.8764, 0.4102, 0.0097], ["O", 0.7889, 0.4035, 0.9086], ["O", 0.1755, 0.6559, 0.0786], ["O", 0.1593, 0.8153, 0.393], ["O", 0.98, 0.7143, 0.7841], ["O", 0.85, 0.3075, 0.1037], ["Si", 0.2466, 0.1198, 0.9302], ["Hf", 0.153, 0.7489, 0.865], ["N", 0.8285, 0.49, 0.6048], ["O", 0.1572, 0.0211, 0.6444], ["O", 0.7488, 0.6956, 0.1729], ["O", 0.6241, 0.551, 0.0694], ["O", 0.6077, 0.512, 0.7698], ["Si", 0.045, 0.723, 0.6517], ["O", 0.4829, 0.0977, 0.6618], ["Hf", 0.7871, 0.7538, 0.3199], ["Hf", 0.3828, 0.263, 0.7329], ["O", 0.7613, 0.6934, 0.9487], ["Hf", 0.8731, 0.8049, 0.8948], ["N", 0.2101, 0.369, 0.4049], ["Si", 0.2353, 0.0727, 0.5336], ["O", 0.0748, 0.5977, 0.6208], ["O", 0.2168, 0.4467, 0.0372], ["O", 0.6851, 0.9099, 0.2184], ["O", 0.0142, 0.3972, 0.9784], ["Si", 0.7449, 0.6177, 0.0662], ["O", 0.3515, 0.1, 0.0109], ["O", 0.0403, 0.2822, 0.5461], ["Si", 0.1264, 0.464, 0.3378], ["O", 0.8971, 0.0875, 0.6434], ["O", 0.1508, 0.0277, 0.9307], ["O", 0.0743, 0.4007, 0.7368], ["N", 0.3503, 0.9001, 0.7251], ["Si", 0.7603, 0.2621, 0.3833], ["O", 0.3133, 0.1119, 0.798], ["O", 0.7934, 0.3924, 0.3904], ["Hf", 0.3157, 0.8778, 0.3339], ["O", 0.912, 0.0871, 0.874], ["O", 0.4856, 0.3254, 0.6077], ["Si", 0.7312, 0.9769, 0.1006], ["O", 0.7836, 0.612, 0.4014], ["O", 0.4244, 0.2166, 0.3542], ["O", 0.2334, 0.5352, 0.2628], ["Si", 0.456, 0.1046, 0.2875], ["O", 0.98, 0.7866, 0.5485], ["O", 0.5545, 0.0352, 0.3595], ["Si", 0.6948, 0.4642, 0.6664], ["O", 0.6972, 0.3344, 0.7219]]}, "run_times": ["r²SCAN and HSE06 on the channel's crystal in our DFT code (8 atoms): 8 s on 16 vCPUs (Intel Xeon).", "melt, quench and vibrations of the glass with PET-MAD, 6 runs (110 atoms): 2,284 to 2,902 s each on 4 vCPUs (AMD EPYC).", "r²SCAN relaxation of the glass in our DFT code, 6 runs (110 atoms): 137 to 365 s each on 16 vCPUs (AMD EPYC, Intel Xeon).", "levels of the glass in our DFT code, once with HSE06 and twice with dielectric-dependent PBE0, 6 runs (110 atoms): 372 to 637 s each on 16 vCPUs (AMD EPYC, Intel Xeon).", "melt and quench of the insulator on the channel with PET-MAD, 10 runs (281 atoms): 1,074 to 1,912 s each on 16 vCPUs (AMD EPYC, Intel Xeon).", "r²SCAN relaxation of the stack in our DFT code, 10 runs (377 atoms): 269 to 599 s each on 16 vCPUs (AMD EPYC, Intel Xeon)."]}